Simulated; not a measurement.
{"formula": "AlN", "space_group": "P6_3mc", "property": "point defect", "of": {"defect": "Mo on Al's site"}, "method": {"name": "r²SCAN supercell at one k-point, searched from several starting structures in PBEsol, corrected for its size, and set against HSE06's band edges, with the energies of the states that are stable or nearly so from a larger supercell of 156 atoms", "program": "VASP 6.6.1, with our DFT code for the band edges and the permittivity, and pydefect 0.10.1 for the correction", "known_error": "Twenty-nine levels of Ti to Cu, nearly all in tetrahedral semiconductors, were 0.2 eV from measured ones on average, but both in gaps of over 3.5 eV were 0.8 too high; formation energies were 0.5 eV off for Schottky and Frenkel pairs, nearly all in halides, and a like calculation of neutral oxygen vacancies was 0.8 eV off; those tests had no larger supercell and no 4d or 5d guest."}, "notes": ["Charges from +3 to −3 were calculated, in a supercell of 64 atoms whose images lie 9.6 Å apart. There, at one mean-value k-point, away from Γ, VASP relaxed 32 defect structures with PBEsol, and then, with r²SCAN, the best at each charge that the defect held. A relaxation stops, often at its first step in the second functional, once it is predicted to gain under 4 meV more in the first or 8 meV in the second, and that gain is counted. One that runs out of steps may have up to 50 meV left. The size correction (after Kumagai and Oba) uses a static permittivity of 7.7 to 9.1 by axis.", "Where Mo has a partly filled d or f shell, its levels are less sure, since r²SCAN misplaces such a shell.", "The remaining notes are on the crystal's structure and ground state.", "The gap in r²SCAN is typically 20 to 30% too narrow, by our tests."], "caution": "The crystal's structure or ground state is in some doubt; see the notes after the results.", "values": {"host_band_gap_eV": 5.6, "stable_charges": [3, 2, 1, 0, -1], "transition_levels": [{"charges": "+3/+2", "above_valence_band_eV": 1.26, "below_conduction_band_eV": 4.34}, {"charges": "+2/+1", "above_valence_band_eV": 1.82, "below_conduction_band_eV": 3.78}, {"charges": "+1/0", "above_valence_band_eV": 3.98, "below_conduction_band_eV": 1.62}, {"charges": "0/-1", "above_valence_band_eV": 4.44, "below_conduction_band_eV": 1.16}], "formation_energy_with_fermi_level_at_valence_band_top_eV": {"+3": -3.37, "+2": -2.12, "+1": -0.3, "0": 3.68, "-1": 8.12, "-2": 13.95, "-3": 19.84}, "formation_energy_with_fermi_level_in_mid_gap_eV": 2.5, "growth_for_these_energies": {"favours_the_defect": "most", "chemical_potentials_from_elements_at_0_K_eV": {"Mo": 0.0, "Al": -2.17}, "in_equilibrium_with": ["elemental Mo", "solid Mo₅N₆ (structure by analogy)"]}, "unpaired_electrons": {"+3": 0, "+2": 1, "+1": 2, "0": 1, "-1": 4}, "capture_of_a_carrier": {"charge_before": 2, "captures": "electron", "zero_phonon_line_eV": 3.78, "relaxation_energy_eV": 0.76, "mean_phonon_energy_meV": 97, "huang_rhys_factor": 7.9, "classical_barrier_to_nonradiative_capture_eV": 2.98, "emission_peak_if_radiative_eV": 3.02, "emission_width_at_300_K_eV": 0.66}}, "structure": {"cell": {"a": 3.107, "c": 4.979}, "sites": [["Al", "2b", "1/3", "2/3", 0], ["N", "2b", "1/3", "2/3", 0.3816]], "relaxed_in": "r²SCAN", "starting_structure": "a measured one from the Crystallography Open Database"}, "ground_state": {"method": "r²SCAN", "program": "our DFT code", "energy_above_hull_meV_per_atom": 0, "magnetic_order": "none"}, "notes_on_the_results": {"notes": ["Aligned by the mean electrostatic potential, HSE06's valence-band top lies 0.67 eV below r²SCAN's, and its conduction-band bottom 0.02 eV above r²SCAN's, whose gap is 4.91 eV with the supercell's settings. Unless it is said below, a deep level stays put while those edges move, so its depth changes by that edge's shift.", "With r²SCAN, VASP also relaxed the states that are stable or nearly so in a larger supercell, of 156 atoms whose images lie 12.3 Å apart, and corrected them likewise. That changed their energies by −0.20 eV at +3, −0.07 eV at +2, −0.02 eV at +1, 0.00 eV at 0, −0.01 eV at −1 and −0.01 eV at −2. The results include those changes, while the structures, the relaxation that follows a capture and any other state's energy are the first cell's. Counting from the valence-band top, the first cell alone gave (+3/+2) at 1.13 eV; (+2/+1) at 1.76 eV; (+1/0) at 3.96 eV; (0/−1) at 4.45 eV. A still larger cell might move (+3/+2) by up to as much again, either way.", "At a charge of +3, it has 4 N at 1.86 Å, where Al had 4 N at 1.89 Å. At a charge of +2, with one unpaired electron and 89% of the atoms' spin on one Mo, it has 4 N at 1.90 to 1.95 Å, where Al had 4 N at 1.89 Å. At a charge of +1, with two unpaired electrons and 90% of the atoms' spin on one Mo, it has 4 N at 1.98 to 2.07 Å, where Al had 4 N at 1.89 Å. At a charge of 0, with one unpaired electron and 89% of the atoms' spin on one Mo, it has 4 N at 1.99 to 2.23 Å, where Al had 4 N at 1.89 Å, and lies 0.3 Å off the site. At a charge of −1, with four unpaired electrons and 88% of the atoms' spin on one Mo, it has 4 N at 2.08 to 2.20 Å, where Al had 4 N at 1.89 Å.", "At a charge of −3 it or the atoms near it can rearrange, but the best such structure that was found misses being stable by 0.52 eV where it comes nearest: it has 1 N at 1.93 Å, where Al had 4 N at 1.89 Å (of which 3 N are now 2.36 Å away), and lies 0.7 Å off the site.", "At a charge of +2 the defect can capture an electron from the conduction-band bottom, which frees 3.78 eV. The atoms then move, by 1.0 amu^½ Å in mass-weighted distance, and give 0.76 eV to phonons, so the emission peaks at 3.02 eV. Of that relaxation, 0.27 eV is the correction for the cell's size, mostly for the ions' polarisation beyond it. The motion and its forces are only those within the cell. By the forces that set off that motion, the phonons' mean energy is 97 meV, and so the Huang–Rhys factor is 7.9. That makes the band 0.64 eV wide at half its height in the cold, and 0.66 eV at 300 K. The two states' parabolas cross 3.0 eV up, which is the classical barrier to capture without light. Any error in HSE06's gap passes into these energies. Stiff modes rule the phonons' mean energy, so the Huang–Rhys factor is a lower bound. This isn't the light of a transition within Mo's own d or f shells, which wasn't calculated. In our tests in GaN, this method's emission peaks were 0.15 to 0.9 eV too low.", "N₂ is taken as no richer than at 1000 K and 1 bar, and all else is at 0 K. With the Fermi level less than 1.12 eV above the valence-band top its energy is below zero, so it would form until it had pushed the Fermi level back.", "The size correction reaches 2.9 eV in the first supercell, so the energy at a charge of +3 and −3 is less sure. Each charge's spin was chosen at a k-point that splits degenerate levels, and in PBEsol unless another came close there, so a higher one may be the true one. Only the nearest neighbours are listed, so longer bonds may be left out. HSE06 often makes so wide a gap too narrow, by a few tenths of an eV or, in the widest, by over 2 eV, so levels may lie further from one edge or both than is given, and one just inside the true gap may be missed. The edges' error also passes into the formation energies of charged states, and of those with a shallow or localised carrier.", "The functionals r²SCAN and HSE06 agree that this defect can turn positive (a donor level) or negative (an acceptor level), and that it is stable at a charge of +3, +2, +1, 0 and −1. A level counts here however deep it is, and needn't dope the crystal. Of the levels that can be compared, (+1/0) differs most: r²SCAN and HSE06 put it 71% and 67% of the way up their gaps, and differ by 4% of the gap. These results aren't independent: the hybrid starts from r²SCAN's structures and spins and tries no other charge, and r²SCAN takes HSE06's band edges. The defect wasn't calculated in DD-RSH-CAM.", "Across a series of dopants on Al's site in this crystal, r²SCAN, HSE06 and DD-RSH-CAM mostly agree on the trend of the levels that all three give as values. Among 11 dopants, 52 pairs of those levels have the same charges and lie at least 5% of the gap apart in some functional, and all three put 49 of these pairs in the same order. That leaves out any level that one of them doesn't settle, on which they may agree less. On whether a dopant can turn positive, negative, both or neither anywhere in the gap, they agree for 10 of the 13 whose stable charges all three give.", "The remaining notes are on the crystal's structure and ground state.", "Only estimates put some other structures of this formula higher, so one may still be lower. They rest partly on a stored DFT result in our DFT code's r²SCAN, and partly on structures that a learned potential relaxed, and DFT didn't."]}, "run_times": {"this_property": ["Our DFT code, r²SCAN single point (4 atoms, 320 k-points): 4 s on 4 vCPUs (AMD EPYC).", "Our DFT code, HSE06 single point (4 atoms, 144 k-points): 3 s on 16 vCPUs (AMD EPYC).", "Our DFT code, r²SCAN single point with band energies (4 atoms, 600 k-points, bands at 4 k-points): 4 s on 4 vCPUs (AMD EPYC).", "Our DFT code, r²SCAN DFPT Γ-point phonons, permittivity and Born charges with their ground state (4 atoms, 320 k-points, further k-points of its own for the field's response): 8 s on 4 vCPUs (Intel Xeon).", "pydefect, finite-size charge corrections, 44 runs: 2 to 3 s each on 4 vCPUs (AMD EPYC), summing to 1.8 min.", "Its runs, timed or not, include those on the perfect crystal, and any on an element, but not those behind its hull of competing phases."]}}